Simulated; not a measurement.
{"formula": "C2H14N6O6P2Zn", "space_group": "Fdd2", "property": "orbital make-up of the electronic states", "method": {"name": "r²SCAN+rVV10, with Löwdin's projections of the states", "program": "our DFT code", "known_error": "In our tests on 61 crystals, our DFT code and VASP agreed within 0.05 eV on a centre and 1 point on a share nine times in ten, but another choice of orbitals often changes a share by 10 to 60% of itself, and typically moves a centre by 0.1 eV, or by 0.3 for an early metal's d and 0.7 for a metal's p."}, "notes": ["Our DFT code projects the states on free atoms' orbitals, made orthogonal by Löwdin's method, and our own script averages over energy, so counts and shares are approximate.", "A shell's centre is the mean energy of the middle 80% of its filled states, over all its element's atoms, and its marks are the means around their 10% and 90% points. Its count includes its share of the bonds, so a formally empty shell has one too.", "What a shell has below the lowest energy that is counted, as in the 2s bands of N, O and F, is left out, so its count can be short.", "In our tests against measurement (in arXiv:1505.05245 and arXiv:2007.11150), r²SCAN put the d states of Zn and Cd 1.6 to 3.2 eV too high.", "Energies are from the valence-band top, and states are counted down to −12 eV, or −17 for Zn 3d. A shell may have gaps between its marks, so its centre is a mean and needn't be a level. Weight in a distant band can pull a mark far out, and the centre too.", "The shares of the highest filled and the lowest empty state are means over any states that are degenerate with them. Those within 0.3 eV can differ, since a flatter band nearby can outweigh that state.", "The remaining notes are on the crystal's structure and ground state.", "The gap in r²SCAN+rVV10 is typically 20 to 30% too narrow, by our tests."], "caution": "Some of these results are doubtful; see the notes after them.", "structure": {"cell": {"a": 11.465, "b": 14.993, "c": 14.33}, "sites": [["Zn", "8a", 0, 0, 0.0002], ["C", "16b", 0.1174, 0.1129, 0.5571], ["P", "16b", 0.1224, 0.1708, 0.0774], ["O", "16b", 0.0443, 0.0888, 0.0912], ["O", "16b", 0.0965, 0.224, 0.9908], ["O", "16b", 0.1184, 0.2281, 0.1672], ["N", "16b", 0.0365, 0.1142, 0.6238], ["N", "16b", 0.0553, 0.2968, 0.8068], ["N", "16b", 0.1202, 0.1762, 0.4923], ["H", "16b", -0.0042, 0.291, 0.7546], ["H", "16b", 0.0196, 0.3339, 0.1306], ["H", "16b", 0.012, 0.3889, 0.3219], ["H", "16b", 0.0435, 0.0691, 0.6759], ["H", "16b", 0.052, 0.2196, 0.4883], ["H", "16b", 0.0703, 0.423, 0.6899], ["H", "16b", 0.059, 0.2519, 0.8595]], "relaxed_in": "r²SCAN+rVV10", "starting_structure": "a measured one from the Crystallography Open Database"}, "values": {"filled_shells": {"Zn 3d": {"electrons_per_atom": 9.9, "centre_eV": -4.13, "lower_mark_eV": -5.7, "upper_mark_eV": -2.0}, "C 2p": {"electrons_per_atom": 1.8, "centre_eV": -5.89, "lower_mark_eV": -8.6, "upper_mark_eV": -4.5}, "P 3p": {"electrons_per_atom": 1.5, "centre_eV": -5.25, "lower_mark_eV": -7.4, "upper_mark_eV": -2.7}, "O 2p": {"electrons_per_atom": 5.1, "centre_eV": -2.66, "lower_mark_eV": -6.5, "upper_mark_eV": -0.6}, "N 2p": {"electrons_per_atom": 4.2, "centre_eV": -4.76, "lower_mark_eV": -9.2, "upper_mark_eV": -0.3}, "H 1s": {"electrons_per_atom": 0.6, "centre_eV": -6.62, "lower_mark_eV": -9.6, "upper_mark_eV": -2.1}}, "shares_within_0.3_eV_of_the_valence_band_top_percent": {"N 2p": 85, "O 2p": 13, "Zn 3d": 1, "the rest": 1}, "shares_within_0.3_eV_of_the_conduction_band_bottom_percent": {"H 1s": 17, "P 3p": 7, "N 2p": 6, "C 2p": 5, "O 2p": 5, "the rest": 60}, "shares_of_the_highest_filled_state_percent": {"N 2p": 98, "the rest": 1}, "shares_of_the_lowest_empty_state_percent": {"H 1s": 18, "P 3p": 10, "O 2p": 5, "N 2p": 1, "the rest": 66}}, "ground_state": {"method": "r²SCAN+rVV10", "program": "our DFT code", "energy_above_hull_meV_per_atom": 67, "magnetic_order": "none"}, "notes_on_the_results": {"notes": ["The rest of the states lies in shells that aren't named, such as most elements' outer s, or in no orbital, as between the atoms. At the conduction-band bottom it is so large that the named shells are a poor description. Most metals' empty p shells aren't projected on, so their neighbours' counts and shares take in part of that weight."]}, "run_times": {"this_property": ["Our DFT code, r²SCAN+rVV10 single point with density of states (62 atoms, 4×4×4 k-mesh, 8×8×8 k-mesh for the density of states): 3.4 min on 16 vCPUs (AMD EPYC)."]}}